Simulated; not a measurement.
{"formula": "Ga2O3", "space_group": "C2/m", "property": "a dopant's or impurity's charge states, levels and formation energy", "of": {"defect": "Bi on Ga's site", "site": ["Ga", "4i", 0.3413, 0, 0.1856]}, "series": ["Guests on Ga's site in Ga2O3 (C2/m)", "Bi on Ga's site in different crystals"], "results": {"r²SCAN": {"method": {"name": "r²SCAN supercell at one k-point, searched from several starting structures in PBEsol, corrected for its size, and set against HSE06's band edges, with the energies of the states that are stable or nearly so from a larger supercell of 160 atoms", "program": "VASP 6.6.1 for the supercells and the alignment of the band edges, and our DFT code for the host's permittivities, gap in HSE06 and competing phases, with our own scripts for the search, the relaxations and the size correction", "known_error": "As it's run here, against 16 measured levels of s and p elements on a site (12 in Si or Ge), this method was 0.09 eV off on average, or 7% of the gap (34% at worst), where guessing mid-gap is 31% off. That passed our mark. It gave no value for 2 more. The tests of the method as it's run here weren't blind: the calculation, and our rules for which values count, were refined after results on those cases had been seen, though nothing was fitted to them. Formation energies were checked only for 8 interstitial 3d metals in Si, and were 0.43 eV (16%) from measured ones on average, and mostly too low.", "formation_energies": "They are VASP's, all lowered by 0.01 eV, which is our DFT code's difference from it on single points at a charge of +1, each with its own elements. That is because VASP's PAW files here are lighter. At a charge of +2 the shifted energy still lies about 0.14 eV above our DFT code's."}, "values": {"host_band_gap_in_HSE06_eV": 4.2, "stable_charges": [2, 1, 0], "further_charges_may_be_stable": true, "transition_levels": [{"charges": "+2/+1", "above_valence_band_eV": 1.82, "below_conduction_band_eV": 2.38}, {"charges": "+1/0", "above_valence_band_eV": 2.12, "below_conduction_band_eV": 2.08}], "formation_energy_with_fermi_level_at_valence_band_top_eV": {"+2": -2.02, "+1": -0.2, "0": 1.91}, "formation_energy_with_fermi_level_in_mid_gap_eV": 1.89, "growth_for_these_energies": {"favours_the_defect": "most", "chemical_potentials_from_elements_at_0_K_eV": {"Bi": -1.72, "Ga": -3.57}, "in_equilibrium_with": ["solid Bi₂Ga₄O₉ from the Materials Project"]}, "unpaired_electrons": {"+2": 0, "+1": 1, "0": 0}, "capture_of_a_carrier": {"charge_before": 0, "captures": "hole", "zero_phonon_line_eV": 2.12, "relaxation_energy_eV": 0.87, "mean_phonon_energy_meV": 65, "huang_rhys_factor": 13.4, "classical_barrier_to_nonradiative_capture_eV": 0.45, "emission_peak_if_radiative_eV": 1.25, "emission_width_at_300_K_eV": 0.61}}, "bader_charges": {"method": "Bader's partition of r²SCAN's density in our DFT code, on VASP's structures and spins, in units of e. They are usually much smaller than formal charges.", "by_the_cell's_charge": {"+2": {"guest": 2.65, "atom_that_it_replaces": 2.03, "nearest_neighbours": [{"element": "O", "count": 6, "mean_charge": -1.23, "in_the_perfect_crystal": -1.33}]}, "+1": {"guest": 2.26, "atom_that_it_replaces": 2.03, "nearest_neighbours": [{"element": "O", "count": 6, "mean_charge": -1.26, "in_the_perfect_crystal": -1.33}]}, "0": {"guest": 1.99, "atom_that_it_replaces": 2.03, "nearest_neighbours": [{"element": "O", "count": 6, "mean_charge": -1.32, "in_the_perfect_crystal": -1.33}]}}}, "second_code": {"method": "Our DFT code repeated the stable states in r²SCAN as single points on VASP's structures and spins, with its own PAW files and its own energies of the elements. It then searched each for a lower electronic state, with the spin free and the atoms held. The structures, the band edges, any change in a larger supercell and any hydrogen-like estimate are taken from the first calculation, so those aren't checked.", "levels_above_valence_band": {"(+2/+1)": {"VASP_eV": 1.82, "dft_eV": 1.96, "difference_as_percent_of_the_gap": 3.3}, "(+1/0)": {"VASP_eV": 2.12, "dft_eV": 2.15, "difference_as_percent_of_the_gap": 0.9}}, "formation_energy_from_the_elements_in_mid_gap": {"VASP_eV": 3.76, "dft_eV": 3.75, "difference_as_percent": -0.3}, "search_by_charge": {"+2": "It found no state more than 0.05 eV lower.", "+1": "It found no state more than 0.05 eV lower.", "0": "It found no state more than 0.05 eV lower."}}, "g0w0": {"method": "Our DFT code ran G₀W₀ from r²SCAN, without spin–orbit coupling, on the host's own cell, with a k-mesh of 5×3×5, and on the defect's closed shells, with the supercell's 80 sites and one k-point. A closed shell's quasiparticle gives the level with the atoms held, and our own code corrects that for the cell's size, taking its charge as a point. VASP's energy of the relaxation that follows is added where an electron leaves, and subtracted where one arrives. A level that takes several electrons at once is the mean of its steps. These levels weren't converged in the cell's size or checked against measurements, and a d or f level can depend strongly on the functional from which G₀W₀ starts.", "host's_gap_eV": 4.91, "levels": {"(+2/+1)": {"r²SCAN's_level_as_percent_of_HSE06's_gap": 43, "G₀W₀'s_level_above_its_valence_band_eV": 2.06, "as_percent_of_its_gap": 42, "steps": [{"from_charge": 2, "to_charge": 1, "G₀W₀'s_level_with_the_atoms_held_eV": 3.13, "r²SCAN's_relaxation_energy_eV": 1.06, "change_in_a_larger_supercell_eV": -0.01}]}, "(+1/0)": {"r²SCAN's_level_as_percent_of_HSE06's_gap": 50, "G₀W₀'s_level_above_its_valence_band_eV": 2.26, "as_percent_of_its_gap": 46, "steps": [{"from_charge": 0, "to_charge": 1, "G₀W₀'s_level_with_the_atoms_held_eV": 1.43, "r²SCAN's_relaxation_energy_eV": 0.87, "change_in_a_larger_supercell_eV": -0.04}]}}}}, "HSE06": {"method": {"name": "HSE06 supercell at one k-point, with the atoms relaxed from where r²SCAN left them after a search in PBEsol, and corrected for its size, with r²SCAN's changes of energy in a larger supercell of 160 atoms", "program": "Our DFT code, after the semilocal runs in VASP 6.6.1, with our own scripts for the search, the relaxations and the size correction", "known_error": "As it's run here, against 18 measured levels of s and p elements on a site (13 in Si or Ge), this method was 0.08 eV off on average, or 9% of the gap (36% at worst), and mostly too high, where guessing mid-gap is 32% off. That passed our mark. The tests of the method as it's run here weren't blind: the calculation, and our rules for which values count, were refined after results on those cases had been seen, though nothing was fitted to them."}, "values": {"host_band_gap_eV": 4.21, "stable_charges": [2, 1, 0], "further_charges_may_be_stable": true, "transition_levels": [{"charges": "+2/+1", "above_valence_band_eV": 2.0, "below_conduction_band_eV": 2.2}, {"charges": "+1/0", "above_valence_band_eV": 2.09, "below_conduction_band_eV": 2.12}], "capture_of_a_carrier": {"charge_before": 1, "captures": "electron", "zero_phonon_line_eV": 2.12, "relaxation_energy_eV": 1.0, "mean_phonon_energy_meV": 74, "huang_rhys_factor": 13.5, "classical_barrier_to_nonradiative_capture_eV": 0.31, "emission_peak_if_radiative_eV": 1.12, "emission_width_at_300_K_eV": 0.68}}}, "DD-RSH-CAM": {"method": {"name": "DD-RSH-CAM supercell at one k-point, with the atoms relaxed from where r²SCAN left them after a search in PBEsol, and corrected for its size, with r²SCAN's changes of energy in a larger supercell of 160 atoms", "program": "Our DFT code, after the semilocal runs in VASP 6.6.1, with our own scripts for the search, the relaxations and the size correction", "known_error": "As it's run here, against 16 measured levels of s and p elements on a site (13 in Si or Ge), this method was 0.10 eV off on average, or 10% of the gap (42% at worst), and mostly too high, where guessing mid-gap is 31% off. That passed our mark. It gave no value for 2 more. The tests of the method as it's run here weren't blind: the calculation, and our rules for which values count, were refined after results on those cases had been seen, though nothing was fitted to them."}, "values": {"host_band_gap_eV": 5.72, "stable_charges": [2, 0], "further_charges_may_be_stable": true, "transition_levels": [{"charges": "+2/0", "above_valence_band_eV": 3.17, "below_conduction_band_eV": 2.56}]}}}, "agreement": "The functionals r²SCAN, HSE06 and DD-RSH-CAM agree that this defect can turn positive (a donor level), but not on its charges: in r²SCAN and HSE06 it is stable at a charge of +2, +1 and 0; in DD-RSH-CAM at +2 and 0. A level counts here however deep it is, and needn't dope the crystal. Further charges may be stable in each. Of the levels that can be compared, (+2/+1) differs most: r²SCAN and HSE06 put it 43% and 48% of the way up their gaps, and differ by 5% of the gap. These results aren't independent: the hybrids start from r²SCAN's structures and spins, or from each other's, and try no other charge, and r²SCAN takes HSE06's band edges.", "formation_energy_from_the_elements_in_mid_gap": {"about": "The guest comes from its element at 0 K, and any atom that it replaces returns to its own, so no compound limits their chemical potentials. The Fermi level is in the middle of HSE06's gap, and each method has its own lowest charge there. The elements have r²SCAN's structures and magnetic orders in each method, but for weak moments and moves worth under 0.05 eV, and any change that r²SCAN found in a larger supercell is added in each. Unless it's noted otherwise, the r²SCAN and rev-vdW-DF2 values are VASP's, shifted by our DFT code's difference from it on single points in r²SCAN. The HSE06 value comes from the same code and supercells as its levels, with no dispersion forces. The rev-vdW-DF2 value comes from single points in VASP on r²SCAN's structures and spins, at each charge within 0.5 eV of the lowest in r²SCAN. HSE06's and rev-vdW-DF2's formation energies haven't been checked against measurements. The charge in mid-gap is +1 in r²SCAN, 0 in HSE06, 0 in rev-vdW-DF2.", "r²SCAN": {"program": "VASP, shifted towards our DFT code", "charge": 1, "energy_eV": 3.75}, "HSE06": {"program": "our DFT code", "charge": 0, "energy_eV": 3.95, "by_charge_with_fermi_level_at_valence_band_top_eV": {"+2": -0.14, "+1": 1.87, "0": 3.95}}, "rev-vdW-DF2": {"program": "VASP, shifted towards our DFT code", "charge": 0, "energy_eV": 3.48}, "agreement": {"on_the_sign": "they agree", "spread_eV": 0.47, "spread_as_percent_of_the_mean_size": 13}}, "explaining_quantities": {"about": "These are for the first supercell, and the charges that came out stable, except those whose energy is only an estimate. Each functional relaxes from the last one's structure, and stops once it's predicted to gain under 8 meV more (16 in r²SCAN, after its first step), so distances may be a few hundredths of an Å off its own minimum, or still the last one's. One k-point can split bonds that should be equal, by as much as 6% for a soft centre in a narrow gap, and so a splitting of that size doesn't show a real distortion. A guest's move off its site may be false too. Orbitals are Kohn–Sham ones at the supercell's one k-point, which misses the band edges, and count from that functional's own valence-band top with no correction for the cell's charge, so they aren't transition levels. The nearest atoms needn't all be bonded.", "host_band_edges_on_r²SCAN's_structure_with_the_mean_potentials_aligned": {"r²SCAN": {"valence_band_top_eV": 0.0, "conduction_band_bottom_eV": 3.0}, "HSE06": {"valence_band_top_eV": -0.86, "conduction_band_bottom_eV": 3.34}}, "host_static_permittivity_in_r²SCAN_principal_values": [10.1, 10.5, 12.4], "r²SCAN": {"moments_and_shares": "within VASP's atomic spheres", "nearest_atoms_of_the_replaced_atom_Å": {"O": [1.94, 1.95, 1.95, 2.01, 2.07, 2.07]}, "by_charge": {"+2": {"nearest_atoms_Å": {"O": [2.07, 2.08, 2.08, 2.12, 2.13, 2.13]}, "guest_off_its_site_Å": 0.04, "largest_move_of_a_host_atom_Å": 0.16, "the_cell's_moment_μB": 0, "highest_filled_orbital": {"eV": -0.12, "percent_on_the_guest": 0}, "lowest_empty_orbital": {"eV": 1.86, "percent_on_the_guest": 28}}, "+1": {"nearest_atoms_Å": {"O": [2.16, 2.18, 2.18, 2.22, 2.25, 2.26]}, "guest_off_its_site_Å": 0.13, "largest_move_of_a_host_atom_Å": 0.3, "the_cell's_moment_μB": 1, "moment_on_the_guest_μB": 0.15, "highest_filled_orbital": {"eV": 1.06, "percent_on_the_guest": 24}, "lowest_empty_orbital": {"eV": 1.67, "percent_on_the_guest": 25}}, "0": {"nearest_atoms_Å": {"O": [2.23, 2.27, 2.27, 2.31, 2.35, 2.35]}, "guest_off_its_site_Å": 0.19, "largest_move_of_a_host_atom_Å": 0.42, "the_cell's_moment_μB": 0, "highest_filled_orbital": {"eV": 1.18, "percent_on_the_guest": 21}, "lowest_empty_orbital": {"eV": 4.02, "percent_on_the_guest": 2}}}}, "HSE06": {"moments_and_shares": "Hirshfeld's and Voronoi's, in our DFT code", "nearest_atoms_of_the_replaced_atom_Å": {"O": [1.94, 1.94, 1.94, 2.01, 2.08, 2.08]}, "by_charge": {"+2": {"nearest_atoms_Å": {"O": [2.05, 2.05, 2.05, 2.08, 2.11, 2.11]}, "guest_off_its_site_Å": 0.01, "largest_move_of_a_host_atom_Å": 0.12, "the_cell's_moment_μB": 0, "highest_filled_orbital": {"eV": -0.14, "percent_on_the_guest": 0}, "lowest_empty_orbital": {"eV": 3.41, "percent_on_the_guest": 24}}, "+1": {"nearest_atoms_Å": {"O": [2.14, 2.14, 2.14, 2.19, 2.24, 2.24]}, "guest_off_its_site_Å": 0.1, "largest_move_of_a_host_atom_Å": 0.26, "the_cell's_moment_μB": 1, "moment_on_the_guest_μB": 0.21, "highest_filled_orbital": {"eV": 1.65, "percent_on_the_guest": 24}, "lowest_empty_orbital": {"eV": 3.01, "percent_on_the_guest": 23}}, "0": {"nearest_atoms_Å": {"O": [2.22, 2.24, 2.24, 2.3, 2.34, 2.35]}, "guest_off_its_site_Å": 0.17, "largest_move_of_a_host_atom_Å": 0.39, "the_cell's_moment_μB": 0, "highest_filled_orbital": {"eV": 1.64, "percent_on_the_guest": 21}, "lowest_empty_orbital": {"eV": 5.25, "percent_on_the_guest": 1}}}}, "DD-RSH-CAM": {"moments_and_shares": "Hirshfeld's and Voronoi's, in our DFT code", "nearest_atoms_of_the_replaced_atom_Å": {"O": [1.94, 1.94, 1.94, 2.01, 2.08, 2.08]}, "by_charge": {"+2": {"nearest_atoms_Å": {"O": [2.03, 2.03, 2.03, 2.07, 2.1, 2.1]}, "guest_off_its_site_Å": 0.01, "largest_move_of_a_host_atom_Å": 0.12, "the_cell's_moment_μB": 0, "highest_filled_orbital": {"eV": -0.15, "percent_on_the_guest": 0}, "lowest_empty_orbital": {"eV": 5.18, "percent_on_the_guest": 24}}, "0": {"nearest_atoms_Å": {"O": [2.22, 2.23, 2.23, 2.29, 2.34, 2.35]}, "guest_off_its_site_Å": 0.15, "largest_move_of_a_host_atom_Å": 0.38, "the_cell's_moment_μB": 0, "highest_filled_orbital": {"eV": 2.06, "percent_on_the_guest": 23}, "lowest_empty_orbital": {"eV": 6.81, "percent_on_the_guest": 1}}}}}, "structure": {"host": {"relaxed_in": "r²SCAN", "relaxed_by": "our DFT code", "cell": {"a": 12.256, "b": 3.04, "c": 5.809, "beta": 103.81}, "sites": [["Ga", "4i", 0.0905, 0, 0.2948], ["Ga", "4i", 0.3413, 0, 0.1856], ["O", "4i", 0.1642, 0, 0.6091], ["O", "4i", 0.1733, 0, 0.0635], ["O", "4i", 0.4963, 0, 0.7562]], "starting_structure": "a measured one from the Crystallography Open Database"}, "defect_in_r²SCAN": {"supercell_vectors_Å": [[7.517, 1.52, -5.638], [-6.128, 7.599, -0.002], [4.74, 7.599, 5.643]], "the_16_nearest_atoms_from_the_guest_by_charge_Å": {"+2": [["O", 2.05, 0.0, 0.34], ["O", -0.4, 1.64, 1.21], ["O", -0.4, -1.64, 1.21], ["O", -1.99, 0.0, -0.71], ["O", 0.16, -1.56, -1.44], ["O", 0.15, 1.57, -1.44], ["Ga", -0.02, -3.15, -0.04], ["Ga", -0.02, 3.16, -0.04], ["Ga", -1.79, -1.56, -2.18], ["Ga", -1.8, 1.57, -2.17], ["O", 1.1, 0.0, 3.09], ["Ga", 0.13, 1.55, 3.02], ["Ga", 0.13, -1.56, 3.02], ["Ga", -3.36, -0.01, 0.62], ["O", 2.46, 0.0, -2.4], ["Ga", 3.0, 1.6, 0.62]], "+1": [["O", 2.15, 0.0, 0.21], ["O", -0.5, 1.77, 1.17], ["O", -0.5, -1.76, 1.17], ["O", -2.05, 0.0, -0.86], ["O", 0.13, -1.62, -1.56], ["O", 0.12, 1.63, -1.56], ["O", 1.07, 0.0, 2.94], ["Ga", -0.02, -3.14, -0.13], ["Ga", -0.03, 3.15, -0.14], ["Ga", -1.79, -1.54, -2.25], ["Ga", -1.79, 1.55, -2.24], ["Ga", 0.11, -1.58, 2.92], ["Ga", 0.11, 1.58, 2.91], ["Ga", -3.35, -0.01, 0.5], ["Ga", 3.01, 1.6, 0.52], ["Ga", 3.02, -1.59, 0.53]], "0": [["O", 2.23, 0.0, 0.19], ["O", -0.57, -1.86, 1.15], ["O", -0.58, 1.87, 1.15], ["O", -2.1, 0.0, -0.96], ["O", 0.1, -1.68, -1.63], ["O", 0.09, 1.69, -1.64], ["O", 1.04, 0.0, 2.88], ["Ga", -0.04, -3.14, -0.17], ["Ga", -0.05, 3.14, -0.19], ["Ga", 0.08, 1.6, 2.83], ["Ga", 0.07, -1.59, 2.84], ["Ga", -1.79, -1.53, -2.28], ["Ga", -1.79, 1.54, -2.28], ["Ga", -3.35, -0.01, 0.42], ["Ga", 3.02, 1.6, 0.47], ["Ga", 3.03, -1.59, 0.48]]}}}, "notes": {"on all the methods": ["Charges from +2 to 0 were calculated, in a supercell of 80 atoms whose images lie 9.5 Å apart. There, at one mean-value k-point, away from Γ, VASP relaxed 41 defect structures with PBEsol, and then, with r²SCAN, the best at each charge that the defect held. A relaxation stops, often at its first step in the second functional, once it is predicted to gain under 4 meV more in the first or 8 meV in the second (16 after its first step), and that gain is counted. One that runs out of steps may have up to 50 meV left. The size correction (after Kumagai and Oba) uses a static permittivity of 10.1 to 12.5 by axis. Of the structures in PBEsol, 12 began from random distortions on the reported site, at charges of +2, +1 and 0. Where PBEsol left other forms near the best there, the lowest few were relaxed in r²SCAN too. That stage found no clearly lower state that is counted. Each of two sites of Ga had its own search through the charges. The numbers here are for the site Ga2, on which the defect costs least in r²SCAN, to within 0.05 eV, at a charge of 0.", "Spin–orbit coupling is left out, and could move a level in the 6p shell of Bi by half an eV or more, though hardly one in its 6s shell. No run was made at a negative charge, since the search stops where PBEsol shows no level of the defect's own for more electrons, so such a state isn't ruled out.", "The levels on the other site are only for information, and are from r²SCAN's energies in the first supercell, counted from HSE06's valence-band top. On Ga1 it costs 0.55 eV more in mid-gap, and has (+2/+1) at 1.36 eV; (+1/0) at 2.13 eV.", "Only the nearest neighbours are listed, so longer bonds may be left out.", "An element's sites are numbered in the order in which the structure lists them.", "Every value leaves out spin–orbit coupling, which in r²SCAN hardly changes the host's gap.", "The host was relaxed with its symmetry kept. On a coarser k-mesh that both codes took, VASP's gap with the supercell's PAW files differs from our DFT code's in HSE06 by −0.022 eV (−0.5%), and in DD-RSH-CAM by −0.020 eV (−0.4%).", "DD-RSH-CAM's share of exact exchange comes from the electronic permittivity in r²SCAN, and wasn't made self-consistent. Fitted to the screening in the random-phase approximation on r²SCAN's bands, its inverse range is 1.48 Å⁻¹.", "The search can still miss a lower structure. In 91 settled defects of a random sample, twelve further random starting structures at each charge that they held lowered the least energy at some Fermi level by over 0.1 eV in 11, in r²SCAN's first supercell. The median of those falls was 0.4 eV (17% of the gap), and the largest 1.9 eV. Counting unstable charges too, 27 of 424 states fell by over 0.1 eV. This record's values include no such further random structures.", "To scale any error here, 0.1 eV is 2.4% of this crystal's gap in HSE06. The tests and other runs of ours that the methods' notes cite mostly used earlier builds of the programs."], "on r²SCAN": ["Aligned by the mean electrostatic potential, HSE06's valence-band top lies 0.86 eV below r²SCAN's, and its conduction-band bottom 0.34 eV above r²SCAN's, whose gap is 3.00 eV with the supercell's settings. Unless it is said below, a deep level stays put while those edges move, so its depth changes by that edge's shift.", "With r²SCAN, VASP also relaxed the states that are stable or nearly so in a larger supercell, of 160 atoms whose images lie 12.2 Å apart, and corrected them likewise. That changed their energies by +0.01 eV at +2, 0.00 eV at +1 and −0.04 eV at 0. The results include those changes, while the structures and the relaxation that follows a capture are the first cell's. Any other charge takes the change of the nearest one that was repeated. Counting from the valence-band top, the first cell alone gave (+2/+1) at 1.83 eV; (+1/0) at 2.15 eV.", "At a charge of +2, it has 6 O at 2.07 to 2.13 Å, where Ga had 6 O at 1.94 to 2.08 Å. At a charge of +1, with one unpaired electron and 90% of the atoms' spin on six O and one Bi, it has 6 O at 2.16 to 2.26 Å, where Ga had 6 O at 1.94 to 2.08 Å. At a charge of 0, it has 6 O at 2.23 to 2.35 Å, where Ga had 6 O at 1.94 to 2.08 Å.", "At a charge of 0 the defect can capture a hole from the valence-band top, which frees 2.12 eV. The atoms then move, by 1.5 amu^½ Å in mass-weighted distance, and give 0.87 eV to phonons, so the emission peaks at 1.25 eV. Of that relaxation, 0.34 eV is the correction for the cell's size, mostly for the ions' polarisation beyond it. The motion and its forces are only those within the cell. By the forces that set off that motion, the phonons' mean energy is 65 meV, and so the Huang–Rhys factor is 13. That makes the band 0.56 eV wide at half its height in the cold, and 0.61 eV at 300 K. The two states' parabolas cross 0.45 eV up, which is the classical barrier to capture without light. Any error in HSE06's gap passes into these energies. Stiff modes rule the phonons' mean energy, so the Huang–Rhys factor is a lower bound. The hole is taken from its band's edge, though by this method it first traps itself in this crystal, by 0.68 eV, which would lower the zero-phonon line by as much. In our tests of an earlier version of this method in GaN, emission peaks were 0.15 to 0.9 eV too low, or 4 to 26% of its gap.", "O₂ is taken as no richer than at 1000 K and 1 bar, and all else is at 0 K. With the Fermi level less than 1.01 eV above the valence-band top its energy is below zero, so it would form until it had pushed the Fermi level back.", "HSE06 often makes so wide a gap too narrow, by a few tenths of an eV or, in the widest, by over 2 eV, so levels may lie further from one edge or both than is given, and one just inside the true gap may be missed. The edges' error also passes into the formation energies of charged states, and of those with a shallow or localised carrier.", "The chemical potentials rest on energies at 0 K in r²SCAN, by our DFT code, of the elements, the host and any competing phases, each relaxed within its symmetry and searched for lower magnetic states in small cells. Those phases were picked from lists of known and predicted crystals by earlier calculations and learned potentials' estimates, so one may have been missed. Unmeasured cells that seem to be only the host with a little of the guest weren't counted.", "The formation energy depends only on the difference between the two chemical potentials, and other pairs may give the same."], "on HSE06": ["Our DFT code then relaxed the perfect cell and three of the defect's structures in HSE06, on the same lattice. The perfect cell's atoms moved by up to 0.02 Å, which gained 0.03 eV, and the defect's structures were given the same moves beforehand. The valence-band top and the gap of 4.21 eV are HSE06's by our DFT code for the crystal's own cell, whose atoms were relaxed likewise, but on a k-mesh and with its symmetry kept. That widened the gap by 0.01 eV.", "At each structure's end our DFT code searched for a lower electronic state, with the net spin free. The atoms were held in that search, so it can miss a state that is lower only once they have moved. For the states that count it found none more than 0.03 eV lower.", "With r²SCAN, VASP also relaxed the states that are stable or nearly so in a larger supercell, of 160 atoms whose images lie 12.2 Å apart, and corrected them likewise. That changed their energies by +0.01 eV at +2, 0.00 eV at +1 and −0.04 eV at 0. HSE06 wasn't run in that cell, and its energies at those charges are given the same changes. Any other charge takes the change of the nearest one that was repeated.", "As the Fermi level rises through the gap, the defect's charge goes from +2 to +1, then 0. (+2/+1) lies 2.00 eV above the valence-band top and 2.20 eV below the conduction-band bottom. (+1/0) lies 2.09 eV above the valence-band top and 2.12 eV below the conduction-band bottom. No negative state was found to be stable in the gap.", "Counting from the valence-band top, the study from r²SCAN's energies, in HSE06's gap of 4.20 eV on r²SCAN's structure, has (+2/+1) at 1.82 eV; (+1/0) at 2.12 eV.", "At a charge of +2, it has 6 O at 2.05 to 2.11 Å, where Ga had 6 O at 1.94 to 2.08 Å. At a charge of +1, with one unpaired electron and 89% of the atoms' spin on one Bi and six O, it has 6 O at 2.14 to 2.24 Å, where Ga had 6 O at 1.94 to 2.08 Å. At a charge of 0, it has 6 O at 2.22 to 2.35 Å, where Ga had 6 O at 1.94 to 2.08 Å.", "The defect's own relaxation in HSE06 gained 0.07 eV at +2, 0.05 eV at +1 and 0.04 eV at 0.", "At a charge of +1 the defect can capture an electron from the conduction-band bottom, which frees 2.12 eV. The atoms then move, by 1.7 amu^½ Å in mass-weighted distance, and give 1.00 eV to phonons, so the emission peaks at 1.12 eV. Of that relaxation, 0.35 eV is the correction for the cell's size, mostly for the ions' polarisation beyond it. The motion and its forces are only those within the cell. By the forces that set off that motion, the phonons' mean energy is 74 meV, and so the Huang–Rhys factor is 14. That makes the band 0.64 eV wide at half its height in the cold, and 0.68 eV at 300 K. The two states' parabolas cross 0.31 eV up, which is the classical barrier to capture without light. Any error in HSE06's gap passes into these energies. Stiff modes rule the phonons' mean energy, so the Huang–Rhys factor is a lower bound. This hybrid's light, as it's calculated here, wasn't checked against measurement.", "The charge +1 is stable by only 0.04 eV, which is within this method's error, so it may not be stable at all. HSE06 often makes so wide a gap too narrow, by a few tenths of an eV or, in the widest, by over 2 eV, so levels may lie further from one edge or both than is given, and one just inside the true gap may be missed."], "on DD-RSH-CAM": ["Our DFT code then relaxed the perfect cell and three of the defect's structures in DD-RSH-CAM, on the same lattice. The perfect cell's atoms moved by up to 0.06 Å, which gained 0.18 eV, and the defect's structures were given the same moves beforehand. The valence-band top and the gap of 5.72 eV are DD-RSH-CAM's by our DFT code for the crystal's own cell, whose atoms were relaxed likewise, but on a k-mesh and with its symmetry kept. That widened the gap by 0.04 eV. DD-RSH-CAM's share of exact exchange falls from 100% at short range to 26% at long range, which is the inverse of the crystal's electronic permittivity, and is half way between at 0.3 Å.", "At each structure's end our DFT code searched for a lower electronic state, with the net spin free. The atoms were held in that search, so it can miss a state that is lower only once they have moved. For the states that count it found none more than 0.03 eV lower.", "With r²SCAN, VASP also relaxed the states that are stable or nearly so in a larger supercell, of 160 atoms whose images lie 12.2 Å apart, and corrected them likewise. That changed their energies by +0.01 eV at +2, 0.00 eV at +1 and −0.04 eV at 0. DD-RSH-CAM wasn't run in that cell, and its energies at those charges are given the same changes. Any other charge takes the change of the nearest one that was repeated.", "As the Fermi level rises through the gap, the defect's charge goes from +2 to 0. (+2/0) lies 3.17 eV above the valence-band top and 2.56 eV below the conduction-band bottom. It takes more than one electron at once, but there the charge +1 lies 0.00 eV higher, so near that a negative U isn't shown. No negative state was found to be stable in the gap.", "Counting from the valence-band top, the study from r²SCAN's energies, in HSE06's gap of 4.2 eV, has (+2/+1) at 1.82 eV; (+1/0) at 2.12 eV. That puts (+2/+1) 2.38 eV and (+1/0) 2.08 eV below HSE06's conduction-band bottom.", "At a charge of +2, it has 6 O at 2.03 to 2.10 Å, where Ga had 6 O at 1.93 to 2.08 Å. At a charge of 0, it has 6 O at 2.22 to 2.35 Å, where Ga had 6 O at 1.93 to 2.08 Å.", "The defect's own relaxation in DD-RSH-CAM gained 0.15 eV at +2, 0.09 eV at +1 and 0.05 eV at 0.", "The following capture's numbers are only for information, and aren't settled, since one of its two states isn't counted as stable. At a charge of 0 the defect can capture a hole from the valence-band top, which frees 3.17 eV. The atoms then move, by 1.7 amu^½ Å in mass-weighted distance, and give 1.00 eV to phonons, so the emission peaks at 2.17 eV. Of that relaxation, 0.36 eV is the correction for the cell's size, mostly for the ions' polarisation beyond it. The motion and its forces are only those within the cell. By the forces that set off that motion, the phonons' mean energy is 68 meV, and so the Huang–Rhys factor is 15. That makes the band 0.61 eV wide at half its height in the cold, and 0.66 eV at 300 K. The two states' parabolas cross 1.2 eV up, which is the classical barrier to capture without light. Any error in DD-RSH-CAM's gap passes into these energies. This capture is at the level (+1/0), 3.17 eV above the valence-band top and 2.56 eV below the conduction-band bottom. That isn't among the levels above, since the state at a charge of +1 misses being stable by 0.00 eV where it comes nearest. In that state, with one unpaired electron and 92% of the atoms' spin on one Bi and six O, it has 6 O at 2.13 to 2.23 Å, where Ga had 6 O at 1.93 to 2.08 Å.", "In our tests on oxides of Zn, Cd or main-group metals, DD-RSH-CAM's gap was usually wider than the measured one, in nine of them by 0.7 eV on average. So this gap may be too wide, and levels may lie nearer one edge or both than is given."]}, "run_times": ["HSE06 single point, with a search for lower states, in our DFT code (80 atoms): 228 s on 8 vCPUs (AMD EPYC).", "HSE06 relaxation, with a search for lower states, in our DFT code (80 atoms): 163 s on 8 vCPUs (AMD EPYC).", "HSE06 band edges of the host in our DFT code (10 atoms): 18 s on 16 vCPUs (AMD EPYC).", "HSE06 relaxation of the host's own cell in our DFT code (10 atoms): 97 s on 8 vCPUs (Intel Xeon).", "HSE06 band edges of the host in our DFT code (10 atoms): 29 s on 8 vCPUs (AMD EPYC).", "HSE06 relaxation, with a search for lower states, in our DFT code, 3 runs (80 atoms): 15 to 29 s each on one H100.", "DD-RSH-CAM single point, with a search for lower states, in our DFT code (80 atoms): 378 s on 8 vCPUs (AMD EPYC).", "DD-RSH-CAM relaxation, with a search for lower states, in our DFT code (80 atoms): 300 s on 8 vCPUs (AMD EPYC).", "DD-RSH-CAM band edges of the host in our DFT code (10 atoms): 24 s on 16 vCPUs (AMD EPYC).", "DD-RSH-CAM relaxation of the host's own cell in our DFT code (10 atoms): 240 s on 8 vCPUs (Intel Xeon).", "DD-RSH-CAM band edges of the host in our DFT code (10 atoms): 210 s on 8 vCPUs (Intel Xeon).", "DD-RSH-CAM relaxation, with a search for lower states, in our DFT code (80 atoms): 24 s on one H200.", "DD-RSH-CAM relaxation, with a search for lower states, in our DFT code, 2 runs (80 atoms): 23 to 37 s each on one H100.", "HSE06 single point, with a search for lower states, in our DFT code (80 atoms): 13 s on one H200.", "DD-RSH-CAM single point, with a search for lower states, in our DFT code (80 atoms): 22 s on one H100.", "HSE06 single point of a reference in our DFT code, 2 runs (2 to 4 atoms): 30 to 37 s each on 8 vCPUs (AMD EPYC).", "r²SCAN single point, with a search for lower states, in our DFT code, 4 runs (80 atoms): 55 to 161 s each on 8 vCPUs (AMD EPYC).", "r²SCAN single point of a reference in our DFT code, 2 runs (2 to 4 atoms): 4 to 5 s each on 8 vCPUs (AMD EPYC).", "G₀W₀ of the host in our DFT code (10 atoms): 16 s on 16 vCPUs (AMD EPYC).", "G₀W₀ of a doped supercell in our DFT code, 2 runs (80 atoms): 72 to 184 s each on 16 vCPUs (AMD EPYC)."]}